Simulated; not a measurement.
{"formula": "NaCe2Ag3S6", "space_group": "C2/m", "property": "band gap", "method": {"name": "HSE06, without phonons or spin–orbit coupling, but for the values that name the coupling", "program": "dft", "known_error": "In our three tests on gaps that end in an empty f level, HSE06 without spin–orbit coupling lay 0 to 1.1 eV above the measured optical gap."}, "notes": ["HSE06's band edges were sought on its k-mesh, at points where the ground state's bands lie at or near their edges, and where its own levels pointed to a narrower gap. So a place that symmetry doesn't fix is usually taken from those bands, and is only rough.", "The change that spin–orbit coupling makes to the gap is from HSE06 made self-consistent with it.", "Coordinates of k are in the reciprocal axes of the conventional cell.", "The remaining notes are on the crystal's structure and ground state.", "r²SCAN leaves the 4f electron of trivalent Ce at the Fermi level, which can make an insulator a metal. A partly filled 4f shell has several states in r²SCAN, and a calculation can end in one that is up to 0.1 eV per atom above the lowest."], "caution": "The crystal's structure or ground state is in some doubt; see the notes after the results.", "values": {"band_gap_eV": 1.42, "gap_type": "indirect, but nearly direct", "valence_top_at": "near k = (0.54, 0.04, 0.45)", "conduction_bottom_at": "near k = (0, 0.49, 0)", "least_direct_gap_eV": 1.44, "least_direct_gap_at": "near k = (0, 0.49, 0)", "band_gap_with_spin_orbit_eV": 1.33, "least_direct_gap_with_spin_orbit_eV": 1.35}, "structure": {"cell": {"a": 16.037, "b": 4.146, "c": 7.96, "beta": 98.66}, "sites": [["Na", "2a", 0, 0, 0], ["Ag", "2c", 0, 0, 0.5], ["Ag", "4i", 0.3375, 0, 0.147], ["Ce", "4i", 0.342, 0, 0.6745], ["S", "4i", 0.1677, 0, 0.5591], ["S", "4i", 0.176, 0, 0.1054], ["S", "4i", 0.4941, 0, 0.2542]], "relaxed_in": "r²SCAN", "starting_structure": "a calculated one from the Alexandria database"}, "ground_state": {"method": "r²SCAN", "program": "dft", "energy_above_hull_meV_per_atom": 48, "band_gap_eV": 0.71, "magnetic_order": "none"}, "notes_on_the_results": {"notes": ["The remaining notes are on the crystal's structure and ground state.", "Its Ce comes out tetravalent, with no moment, which is doubtful in a compound without N, O, F or Cl: in our tests Ce was trivalent in all 30 such compounds that had a gap and a measured structure, though most of their formulas ask for that. So the real crystal, if it exists, may have moments on Ce, and then a narrower gap or none, whatever the method's usual error."]}, "run_times": {"this_property": ["HSE06 single point with band energies, 2 runs (12 atoms): 3.3 min (25 k-points, bands at 9 k-points) and 5.8 min (80 k-points, bands at 7 k-points) on 16 vCPUs (Intel Xeon).", "r²SCAN+SOC single point with band energies (12 atoms, 48 k-points, with a search for the band edges over many further k-points): 23 s on 16 vCPUs (Intel Xeon).", "HSE06+SOC single point with band energies (12 atoms, 25 k-points, bands at 4 k-points): 15 min on 16 vCPUs (Intel Xeon).", "Together these used 6.6 vCPU-hours."]}}